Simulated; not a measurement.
{"formula": "GeSi", "space_group": "C2/m", "property": "phonon spectrum", "method": {"name": "harmonic phonons by finite displacements in r²SCAN", "program": "The DFT code for the forces and phonopy 4.13 for the interpolation, with our own scripts for the force constants and sums", "known_error": "In our tests of r²SCAN on insulators without moments, the highest optical frequency at Γ, without any longitudinal shift, was typically 1.3% from the measured one (91 crystals) and the entropy at 298 K 1.2% (62), with nine in ten within about 6 and 4%, but one soft polar mode was 30% too low."}, "notes": ["The force constants are from frozen waves at 6 distinct wavevectors, on a superlattice that is at least 7 Å across.", "The LO–TO splitting is from Born charges and ε∞ found by perturbation theory with r²SCAN.", "On a superlattice under 10 Å across the displacements may be off by 5% or more, since it has few of the long waves on which they rest.", "The sums over the modes are given whether or not the crystal survives to each temperature, and leave out anharmonicity and thermal expansion.", "An instability between the calculated wavevectors could be missed, as could a weak one to a uniform strain.", "The Debye temperature is that of a Debye spectrum with the same mean frequency, and can lie far from the usual one, which rests on the sound waves.", "The dispersion's lines are in the reciprocal axes of the conventional cell, and run from Γ up to the wave that doubles the primitive cell. A point with * is interpolated, which is least sure for the lowest branches, and can make a real mode imaginary. At ζ = 0 the longitudinal modes have their shift for that direction. On a superlattice under 10 Å across, a low mode with * can be off by half or more, as one was in our test of HfVGe.", "Wavevectors q are in the reciprocal axes of the conventional cell.", "The remaining notes are on the crystal's structure and ground state.", "The gap in r²SCAN is typically 20 to 30% too narrow, by our tests."], "caution": "The crystal's structure or ground state is in some doubt; see the notes after the results.", "structure": {"cell": {"a": 17.683, "b": 3.921, "c": 7.574, "beta": 90.63}, "sites": [["Ge", "4i", 0.0582, 0, 0.4116], ["Ge", "4i", 0.2753, 0, 0.7477], ["Ge", "4i", 0.3703, 0, 0.9853], ["Si", "4i", 0.0568, 0, 0.0824], ["Si", "4i", 0.3022, 0, 0.2536], ["Si", "4i", 0.368, 0, 0.521]], "relaxed_in": "r²SCAN", "starting_structure": "a calculated one from the Open Quantum Materials Database"}, "values": {"has_imaginary_modes": false, "highest_frequency_cm-1": 498, "optical_frequencies_at_gamma_cm-1": [87, 93, 94, 95, 96, 103, 108, 117, 127, 135, 184, 206, 231, 238, 250, 280, 293, 315, 343, 351, 372, 373, 377, 381, 389, 395, 398, 406, 407, 409, 470, 493, 495], "frequencies_at_zone_boundary_cm-1": {"q = (1, 0, 0)": [59, 62, 70, 74, 80, 86, 92, 100, 103, 105, 106, 133, 137, 141, 211, 238, 239, 259, 278, 304, 308, 342, 361, 368, 372, 382, 383, 387, 397, 402, 402, 405, 408, 470, 493, 494], "q = (0, 0, 1/2)": [64, 65, 71, 71, 91, 92, 101, 102, 106, 111, 115, 120, 148, 166, 205, 236, 240, 242, 293, 300, 301, 342, 349, 371, 375, 377, 381, 382, 388, 400, 407, 409, 411, 465, 494, 495], "q = (1, 0, 1/2)": [69, 70, 70, 71, 87, 88, 97, 101, 101, 102, 135, 137, 152, 160, 186, 222, 244, 259, 292, 300, 314, 335, 353, 370, 375, 375, 381, 386, 393, 400, 402, 407, 408, 466, 493, 498], "q = (1/2, 1/2, 0)": [79, 86, 93, 105, 115, 119, 130, 130, 135, 137, 148, 151, 188, 210, 223, 245, 245, 254, 271, 294, 296, 318, 342, 351, 360, 364, 368, 376, 389, 394, 399, 401, 403, 464, 490, 491], "q = (1/2, 1/2, 1/2)": [92, 98, 101, 113, 113, 120, 122, 132, 135, 136, 148, 162, 200, 212, 218, 238, 242, 247, 286, 289, 293, 320, 343, 354, 358, 364, 366, 373, 375, 392, 393, 394, 399, 463, 489, 489]}, "dispersion_cm-1": {"(ζ, 0, 0)": {"ζ = 0": [0, 0, 0, 87, 93, 94, 95, 96, 103, 108, 117, 127, 135, 184, 207, 231, 238, 250, 280, 293, 315, 343, 351, 372, 373, 377, 381, 389, 395, 398, 406, 407, 409, 470, 493, 495], "ζ = 1/2*": [36, 36, 56, 84, 85, 89, 91, 92, 99, 103, 122, 131, 138, 162, 210, 231, 246, 250, 279, 298, 312, 342, 356, 370, 372, 378, 385, 386, 397, 400, 405, 406, 409, 470, 493, 495], "ζ = 1": [59, 62, 70, 74, 80, 86, 92, 100, 103, 105, 106, 133, 137, 141, 211, 238, 239, 259, 278, 304, 308, 342, 361, 368, 372, 382, 383, 387, 397, 402, 402, 405, 408, 470, 493, 494]}, "(0, ζ, 0)": {"ζ = 0": [0, 0, 0, 87, 93, 94, 95, 96, 103, 108, 117, 127, 135, 184, 206, 231, 238, 250, 279, 293, 315, 343, 351, 372, 373, 377, 381, 389, 395, 399, 406, 407, 409, 470, 493, 495], "ζ = 1/2*": [85, 87, 93, 98, 106, 127, 128, 134, 135, 138, 142, 159, 181, 218, 219, 242, 250, 252, 272, 293, 296, 318, 342, 352, 358, 364, 366, 379, 389, 394, 398, 400, 403, 464, 490, 490], "ζ = 1": [59, 62, 70, 74, 80, 86, 92, 100, 103, 105, 106, 133, 137, 141, 211, 238, 239, 259, 278, 304, 308, 342, 361, 368, 372, 382, 383, 387, 397, 402, 402, 405, 408, 470, 493, 494]}, "(0, 0, ζ)": {"ζ = 0": [0, 0, 0, 87, 93, 94, 95, 96, 103, 108, 117, 127, 135, 184, 206, 231, 238, 250, 279, 294, 315, 343, 351, 372, 373, 377, 381, 389, 395, 398, 407, 407, 409, 470, 493, 495], "ζ = 1/4*": [36, 40, 68, 84, 89, 92, 93, 100, 103, 106, 113, 126, 141, 181, 203, 231, 239, 248, 287, 294, 311, 342, 350, 372, 373, 377, 381, 386, 390, 403, 405, 409, 409, 468, 494, 495], "ζ = 1/2": [64, 65, 71, 71, 91, 92, 101, 102, 106, 111, 115, 120, 148, 166, 205, 236, 240, 242, 293, 300, 301, 342, 349, 371, 375, 377, 381, 382, 388, 400, 407, 409, 411, 465, 494, 495]}}, "density_of_states": {"bin_width_cm-1": 25, "percent_of_modes": [0, 1, 2, 10, 10, 10, 3, 2, 3, 7, 1, 6, 3, 4, 9, 13, 6, 0, 3, 6]}, "mean_frequency_cm-1": 262, "mean_frequency_by_element_cm-1": {"Ge": 188, "Si": 335}, "debye_temperature_of_the_mean_frequency_K": 503, "widest_gap_cm-1": 51, "branch_groups": [{"branches": 18, "range_cm-1": [0, 259], "kinetic_energy_percent": {"Ge": 79, "Si": 21}}, {"branches": 15, "range_cm-1": [271, 411], "kinetic_energy_percent": {"Si": 76, "Ge": 24}}, {"branches": 1, "range_cm-1": [462, 470], "kinetic_energy_percent": {"Si": 97}}, {"branches": 2, "range_cm-1": [489, 498], "kinetic_energy_percent": {"Si": 97}}], "zero_point_energy_meV_per_atom": 48.7, "vibrational_free_energy_meV_per_atom": {"50 K": 48, "100 K": 46, "200 K": 33, "298 K": 12, "600 K": -94, "1000 K": -292}, "vibrational_entropy_J_per_K_mol_atoms": {"50 K": 2.0, "100 K": 7.1, "200 K": 17.1, "298 K": 25.1, "600 K": 41.1, "1000 K": 53.5}, "isochoric_heat_capacity_J_per_K_mol_atoms": {"50 K": 4.5, "100 K": 10.6, "200 K": 18.2, "298 K": 21.4, "600 K": 24.0, "1000 K": 24.6}, "isochoric_specific_heat_at_298_K_J_per_g_K": 0.425, "mean_on_site_force_constant_N_per_m": {"Ge": 196, "Si": 209}, "rms_displacement_along_one_axis_at_298_K_Å": {"Ge": 0.083, "Si": 0.083}, "rms_displacement_along_one_axis_at_0_K_Å": {"Ge": 0.041, "Si": 0.048}, "rms_displacement_by_axis_at_298_K_Å": {"Ge": {"a": 0.083, "b": 0.083, "c": 0.081}, "Si": {"a": 0.084, "b": 0.084, "c": 0.079}}}, "measured": ["Measured on Si0.5Ge0.5 (diamond-type random alloy, Fd-3m): highest zone-centre phonon 490 cm⁻¹ (film, 300 K, Raman scattering)."], "ground_state": {"method": "r²SCAN", "program": "dft", "energy_above_hull_meV_per_atom": 54, "magnetic_order": "none"}, "notes_on_the_results": {"notes": ["The optical frequencies at Γ are without the shift of the longitudinal modes, which takes none above the highest.", "The zone's boundary is listed only where a wave doubles the cell. The softest mode there has 73% of its kinetic energy on Ge and 27% on Si, and moves the atoms mostly along b.", "The remaining notes are on the crystal's structure and ground state.", "Another structure of this formula, one from the Materials Project in space group P2_1, lies 46 meV per atom below the crystal."]}, "run_times": {"this_property": ["r²SCAN single point, 25 runs (12 atoms, 80 k-points): 15 to 40 s each on 4 vCPUs (Intel Xeon), summing to 12 min.", "r²SCAN single point, 72 runs (24 atoms, 40 k-points): 10 to 53 s each on 16 vCPUs, summing to 31 min.", "r²SCAN DFPT permittivity and Born charges with their ground state (12 atoms, 80 k-points, 560-point k-mesh for the density and further k-points of its own for the field's response): 5.9 min on 16 vCPUs (Intel Xeon).", "phonopy, phonon spectrum and thermal properties from given force constants (12 atoms): 4 s on 4 vCPUs (AMD EPYC).", "phonopy, phonon density of states from given force constants (12 atoms): 3 s on 4 vCPUs (AMD EPYC).", "phonopy, phonon dispersion from given force constants (12 atoms): 2 s on 4 vCPUs (AMD EPYC).", "Together these used 11 vCPU-hours."]}}